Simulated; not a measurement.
{"formula": "CeNiAs", "space_group": "P-6m2", "property": "a calculation that gave no result", "of": {"calculation": "magnetocrystalline anisotropy", "settings": {"functional": "r2SCAN", "self-consistent": false}}, "method": {"name": "magnetocrystalline anisotropy, for the crystal as relaxed in r²SCAN", "program": "dft"}, "notes": ["The remaining notes are on the crystal's structure and ground state.", "A real form can lie above another if it is made at high pressure or temperature. DFT can also misrank two forms, as r²SCAN puts rutile above anatase, and hcp Co above bcc.", "r²SCAN leaves the 4f electron of trivalent Ce at the Fermi level, which can make an insulator a metal. A partly filled 4f shell has several states in r²SCAN, and a calculation can end in one that is up to 0.1 eV per atom above the lowest.", "r²SCAN can give a metal moments that are too large, or that the real one lacks, and can choose the wrong order."], "caution": "The crystal's structure or ground state is in some doubt; see the notes after the results.", "structure": {"cell": {"a": 4.095, "c": 4.021}, "sites": [["Ce", "1a", 0, 0, 0], ["Ni", "1d", "1/3", "2/3", 0.5], ["As", "1f", "2/3", "1/3", 0.5]], "relaxed_in": "r²SCAN", "starting_structure": "a calculated one from the Materials Project"}, "ground_state": {"method": "r²SCAN", "program": "dft", "energy_above_hull_meV_per_atom": 40, "magnetic_order": "ferromagnetic"}, "notes_on_the_results": {"notes": ["The anisotropy is not settled, since the spins' response to spin–orbit coupling could not be solved.", "The remaining notes are on the crystal's structure and ground state.", "Another structure of this formula, one built by analogy with a form of CePdAs, in space group P6_3/mmc, lies 14 meV per atom below the crystal."]}, "run_times": {"this_calculation": ["r²SCAN single point with force-theorem magnetic anisotropy, stopped by an error (3 atoms, 9×9×9 k-mesh, spin-polarised): 20 s on 16 vCPUs (AMD EPYC)."]}}